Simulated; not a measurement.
{"formula": "B4C", "space_group": "R-3m", "property": "the volume at which its energy is least, and the bulk modulus", "method": {"name": "AFQMC on the volume, starting from the crystal as relaxed in r²SCAN", "program": "Our DFT code; VASP 6.6.1", "by_quantity": ["bulk modulus: AFQMC, under hydrostatic pressure; in a supercell of 15 atoms, carried to the infinite crystal by the RPA", "volume: AFQMC; in a supercell of 15 atoms, carried to the infinite crystal by the RPA"], "in_general": "Auxiliary-field quantum Monte Carlo (AFQMC), without a constraint, in a supercell of up to 168 electrons, carried to the infinite crystal by Hartree–Fock and the random-phase approximation (RPA). It takes three volumes, without vibrations. For twelve simple crystals its volumes lay 0.9% above the measurements in Goldzak et al. (2022) on average, and r²SCAN's 1.2%. Its bulk moduli missed by 2% (at most 8%), and r²SCAN's by 3%. Our DFT code does the random walk, with harder atomic datasets than a ground state's, at their own cutoff. VASP gives Hartree–Fock and the RPA. Our own scripts choose the supercells, extrapolate in the basis and the k-mesh, and add the parts.", "caveats": ["Our DFT code calculated the energy by auxiliary-field quantum Monte Carlo (AFQMC) at 6.67, 7.37 and 8.15 Å³ per atom, in a supercell of 15 atoms at one k-point, with a basis made from PBEsol's orbitals. VASP carried it to the infinite crystal by the random-phase approximation (RPA) on Hartree–Fock orbitals. The cell's shape changes as it does under a slight pressure in r²SCAN. At each volume, r²SCAN relaxed the atoms.", "The errors are judged from the walk's noise, and from our tests on other crystals against measurements and in larger supercells.", "This is the ideal B₁₂(CCC) structure that was first published. Real boron carbide has mostly B₁₁C icosahedra and C–B–C chains, and a model of that is calculated apart."]}, "notes": ["Our DFT code calculated the energy by auxiliary-field quantum Monte Carlo (AFQMC) at 6.67, 7.37 and 8.15 Å³ per atom, in a supercell of 15 atoms at one k-point, with a basis made from PBEsol's orbitals. VASP carried it to the infinite crystal by the random-phase approximation (RPA) on Hartree–Fock orbitals. The cell's shape changes as it does under a slight pressure in r²SCAN. At each volume, r²SCAN relaxed the atoms.", "The errors are judged from the walk's noise, and from our tests on other crystals against measurements and in larger supercells. The curve's shape is r²SCAN's: the volume takes only its slope from AFQMC, and the bulk modulus its curvature too."], "structure": {"cell": {"a": 5.632, "c": 12.076}, "sites": [["B", "18h", 0.1079, 0.8921, 0.3861], ["B", "18h", 0.166, 0.834, 0.1404], ["C", "3a", 0, 0, 0], ["C", "6c", 0, 0, 0.1098]], "relaxed_in": "r²SCAN", "starting_structure": "a calculated one from the Materials Project"}, "values": {"volume_by_AFQMC_in_Å³_per_atom": 7.37, "correction_by_AFQMC_to_the_volume_in_%": 0, "bulk_modulus_by_AFQMC_in_GPa": 232}, "notes_on_the_results": {"notes": ["Volume by AFQMC: 7.37 ± 0.08 Å³ per atom, with the atoms at rest, which is all but the same as r²SCAN's 7.37.", "Bulk modulus by AFQMC: 232 ± 15 GPa, at that volume. On the same path r²SCAN gives 233 GPa, at its own volume.", "From the smallest volume to the largest, AFQMC's energy changes by −4 meV per atom, and r²SCAN's by −6. Of AFQMC's, Hartree–Fock gives −40, the RPA's correlation 72 and the walk −36.", "Found in the same way, and set against r²SCAN's, the volume with Hartree–Fock alone is about 2% larger, and with the RPA on Hartree–Fock orbitals it is about 2% smaller."], "on_the_method": {"uncertainty_of_the_calculation": {"bulk modulus": "15 GPa", "volume": "0.08 Å³ per atom"}}}, "run_times": {"this_calculation": ["Our DFT code, PBEsol ground state (15 atoms, 3×3×3 k-mesh): 1 s on 4 vCPUs (Intel Xeon).", "Our DFT code, r²SCAN relaxation in a fixed cell, 5 runs (15 atoms, 7×7×7 k-mesh): from 5 s (4 steps) to 17 s (2 steps) on 16 vCPUs (Intel Xeon), summing to 50 s.", "Our DFT code, free-projection AFQMC energy with its PBEsol orbitals, 3 runs (15 atoms, 1 k-point, 48 correlated electrons, 156 orbitals): from 4.5 min (statistical error of 0.5 meV per atom) to 13 min (statistical error of 0.4 meV per atom) on 16 vCPUs (Intel Xeon), summing to 23 min."]}}